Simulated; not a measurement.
{"formula": "Tb3Fe5O12", "space_group": "Ia-3d", "property": "refractive index and optical absorption", "method": {"name": "r²SCAN+U by independent particles, moved to HSE06's gap, without excitons, local fields, phonons or spin–orbit coupling", "program": "our DFT code", "known_error": "We have no test on magnets or with 4f electrons held in the core, and in our tests on 54 other crystals with direct gaps over 1.2 eV, it missed the refractive index measured below the gap by 3% on average."}, "notes": ["In a magnet one shift for all transitions is crude, and those within an ion's own shell, which colour many such crystals, are missing. The 4f electrons of Tb are held in the core, so every transition from or to them is missing, and the real crystal can absorb light below these onsets.", "The onsets share the error of HSE06's gap. In our tests on 44 magnetic insulators of 3d metals, HSE06 missed the measured gap, mostly an edge of absorption, by 0.7 eV on average, and was usually too wide.", "The remaining notes are on the crystal's structure and ground state.", "Tb is calculated as trivalent, with its 4f electrons held in the core, so their moment and levels are left out. Its PAW file is pslibrary's, regenerated with an added f projector that was set by agreement with VASP.", "Tb's filled 4f level can really lie above the anions' bands, and narrow the gap greatly.", "In our tests on oxides, the gap in r²SCAN with a U missed measured ones by 0.5 eV on average, and was about as often too wide as too narrow.", "r²SCAN+U can choose the wrong magnetic order, or give one to a crystal that really has none."], "structure": {"cell": {"a": 12.414}, "sites": [["Tb", "24c", 0.125, 0, 0.25], ["Fe", "16a", 0, 0, 0], ["Fe", "24d", 0.375, 0, 0.25], ["O", "96h", 0.0272, 0.0567, 0.6505]], "relaxed_in": "r²SCAN+U (U = 2.5 eV on Fe)", "starting_structure": "a measured one from the Crystallography Open Database"}, "values": {"refractive_index_at_long_wavelengths": 2.1, "electronic_permittivity": 4.41, "refractive_index_at_589_nm": 2.17, "abbe_number": 20, "onset_of_direct_absorption_at_1_per_μm_eV": 3.86, "onset_above_band_gap_eV": 0.67, "onset_of_direct_absorption_at_10_per_μm_eV": 4.14, "direct_absorption_at_589_nm_per_μm": 0, "efficiency_of_an_ideal_solar_cell_0.5_μm_thick_by_direct_absorption_percent": 0.2}, "ground_state": {"method": "r²SCAN+U", "program": "our DFT code", "energy_above_hull_meV_per_atom": 0, "magnetic_order_without_4f_moments": "ferrimagnetic"}, "notes_on_the_results": {"notes": ["Every transition is moved up by 1.00 eV, which makes the least direct gap 3.32 eV, as in HSE06. The band gap in HSE06 is 3.19 eV, and without a phonon or the flip of a spin nothing is absorbed between the two.", "The transition across r²SCAN+U's least direct gap, at Γ, is forbidden or nearly so: its Kane energy 2|p|²/m is under 0.01 eV. The first transition at that point whose mean Kane energy is 1 eV or more lies 0.86 eV higher.", "Direct absorption that is under 1 per μm, but can still matter in a thick piece, begins at the least direct gap of 3.32 eV.", "Up to 10 eV, the mean ε₂, smoothed by 0.1 eV, has peaks of 4.8 at 5.4 eV and 4.0 at 6.3 eV.", "Sunlight (AM1.5G) offers 1.1 mA/cm² above the band gap of 3.19 eV, of which a film 500 nm thick on a mirror, with no reflection at its front, absorbs 0.1 by direct transitions. With only the radiative loss of a perfect absorber with that gap, a film's efficiency would be 0.2%."]}, "run_times": {"this_property": ["Our DFT code, HSE06 single point (80 atoms, 2×2×2 k-mesh, spin-polarised): 12 min on 32 vCPUs (AMD EPYC).", "Our DFT code, r²SCAN+U single point with independent-particle optics (80 atoms, 4×4×4 k-mesh, 755 bands, k·p interpolation between the k-points, spin-polarised): 4.9 min on 16 vCPUs (Intel Xeon).", "Our DFT code, r²SCAN+U single point with independent-particle optics (80 atoms, 4×4×4 k-mesh, 1 k-point for the optics, 268 empty bands, spin-polarised): 4.9 min on 16 vCPUs (Intel Xeon).", "Together these used 8.8 vCPU-hours."]}}